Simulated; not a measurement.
{"formula": "ZnGeF6", "space_group": "R-3", "property": "spin–orbit splittings at the band edges", "method": {"name": "r²SCAN with spin–orbit coupling", "program": "dft", "known_error": "In our tests on 11 semiconductors with no atom heavier than tellurium, r²SCAN's split-off energies were typically 5% under the measured ones (in Carrier and Wei, arXiv:cond-mat/0403409), while its gaps are usually too narrow, and its spin splittings have had only one test against measurement (Sakano et al., arXiv:1205.3005)."}, "notes": ["The bands, and so the gap, were made self-consistent with spin–orbit coupling, with no atom moved.", "The crystal has an inversion, which with time reversal keeps every level twofold, so no band's spins are split.", "Coordinates of k are in the reciprocal axes of the conventional cell.", "The remaining notes are on the crystal's structure and ground state.", "The gap of a halide in r²SCAN is typically 25 to 35% too narrow, by our tests."], "values": {"r²SCAN_gap_without_the_coupling_eV": 5.52, "r²SCAN_gap_with_the_coupling_eV": 5.51, "valence_top_at": "zone-boundary point k = (0, 0.5, 1)", "conduction_bottom_at": "Γ", "valence_spin_splitting_meV": 0, "valence_spin_splitting_coefficient_α_eV_Å": 0, "conduction_spin_splitting_meV": 0, "conduction_spin_splitting_coefficient_α_eV_Å": 0}, "structure": {"cell": {"a": 4.96, "c": 13.279}, "sites": [["Zn", "3a", 0, 0, 0], ["Ge", "3b", 0, 0, 0.5], ["F", "18f", 0.0226, 0.3869, 0.2451]], "relaxed_in": "r²SCAN", "starting_structure": "a calculated one, made by putting other elements into a structure from the Materials Project or the Crystallography Open Database and relaxing it with the learned potential PET-OMat"}, "ground_state": {"method": "r²SCAN", "program": "dft", "energy_above_hull_meV_per_atom": 0, "magnetic_order": "none"}, "notes_on_the_results": {"notes": ["Without the coupling, neither edge is a threefold level that lies clear of the other bands, so no split-off energy is given."]}, "run_times": {"this_property": ["r²SCAN+SOC single point with band energies (8 atoms, 100 k-points, with a search for the band edges over many further k-points): 8 s on 16 vCPUs (AMD EPYC)."]}}